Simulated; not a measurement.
{"formula": "CuInTe2", "space_group": "I-42d", "property": "band gap", "method": {"name": "HSE06, without phonons or spin–orbit coupling, but for the values that name the coupling", "program": "dft", "known_error": "In our tests on 80 compounds of Cu or Ag, HSE06 missed the measured gap by 0.35 eV on average, and was usually too narrow."}, "notes": ["The change that spin–orbit coupling makes to the gap is from HSE06 made self-consistent with it.", "The remaining notes are on the crystal's structure and ground state.", "The ground state's two gaps alone don't show whether spin–orbit coupling has inverted the bands."], "structure": {"cell": {"a": 6.199, "c": 12.415}, "sites": [["Cu", "4a", 0, 0, 0], ["In", "4b", 0, 0, 0.5], ["Te", "8d", 0.2156, 0.25, 0.125]], "relaxed_in": "r²SCAN+rVV10", "starting_structure": "a measured one from the Crystallography Open Database"}, "values": {"band_gap_eV": 1.02, "gap_type": "direct", "valence_top_at": "Γ", "conduction_bottom_at": "Γ", "least_direct_gap_eV": 1.02, "band_gap_with_spin_orbit_eV": 0.77, "least_direct_gap_with_spin_orbit_eV": 0.77}, "measured": ["The measured band gap is 1 eV, at 80 K, by optical absorption, on a single crystal, taken here to be of the form with space group I-42d (Bodnar, 2003).", "A measured gap includes the effects of vibrations and of spin–orbit coupling, which usually narrow it, and an optical one is lower again by the exciton's binding. Where the gap is indirect, a value that isn't said to be direct or indirect may be the lowest direct gap.", "Measured: band gap 0.94 eV (chalcopyrite, single crystal, 1.1e+17 carriers per cm³, 300 K, p-type, as-grown with slight In excess, optical absorption).", "Measured: band gap 0.96 eV (approximate).", "Measured: band gap 0.97 eV (single crystal, 293 K, absorption edge from transmission and reflection).", "Measured: band gap 0.96 eV (chalcopyrite, 300 K).", "Measured: band gap 0.95 eV (chalcopyrite, 298 K)."], "ground_state": {"method": "r²SCAN+rVV10", "program": "dft", "energy_above_hull_meV_per_atom": 0, "band_gap_eV": 0.46, "band_gap_with_spin_orbit_eV": 0.28, "magnetic_order": "none"}, "run_times": {"this_property": ["HSE06 single point with band energies (8 atoms, 75 k-points, bands at 1 k-point): 1.8 min on 16 vCPUs (Intel Xeon).", "HSE06+SOC single point (8 atoms, 75 k-points): 8.3 min on 16 vCPUs (AMD EPYC).", "HSE06+SOC single point with band energies (8 atoms, 75 k-points, bands at 3 k-points): 4.2 min on 32 vCPUs (AMD EPYC).", "Together these used 4.9 vCPU-hours."]}}